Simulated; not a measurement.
{"formula": "ScIr2", "space_group": "Fd-3m", "property": "relaxed structure and ground state", "method": {"name": "vdW-DF-cx", "program": "VASP 6.6.1", "in_general": "The crystal is relaxed with density functional theory in VASP, a plane-wave PAW code, using vdW-DF-cx, a nonlocal van der Waals functional, with spin. DFT starts from a learned potential's guess (PET-MAD or PET-OMat) where that lies near the starting structure, and from the starting structure too where the guess goes far. A few collinear magnetic orders are tried wherever a moment survives, and the relaxation keeps the starting symmetry unless such an order lowers it. All this is at 0 K, for perfectly ordered crystals, without zero-point energy, spin–orbit coupling or a Hubbard U. VASP gives the energies, forces and stresses, and our own optimiser moves the atoms and the cell, with the stress corrected for the finite cutoff."}, "values": {"volume_Å3_per_atom": 16.45, "density_g_per_cm3": 14.45, "formation_energy_eV_per_atom": -0.729, "band_gap_eV": 0.0, "magnetic_order": "none"}, "structure": {"origin_choice": 2, "cell": {"a": 7.336}, "sites": [["Sc", "8a", 0.125, 0.125, 0.125], ["Ir", "16d", 0.5, 0.5, 0.5]], "relaxed_in": "vdW-DF-cx", "starting_structure": "a measured one from the Crystallography Open Database", "before_relaxation": {"space_group": "Fd-3m", "origin_choice": 2, "cell": {"a": 7.348}, "sites": [["Sc", "8a", 0.125, 0.125, 0.125], ["Ir", "16d", 0.5, 0.5, 0.5]]}}, "measured": ["Measured at an unlisted temperature: a = 7.348 Å (Compton and Matthias, Acta Crystallographica 12, 651, 1959; COD 2310175). The relaxed volume is 0.5% smaller."], "notes_on_the_results": {"notes": ["Relaxed ScIr₂: space group Fd-3m, 6 atoms in the primitive cell, 16.45 Å³ per atom, 14.45 g/cm³", "Neighbours: Sc has 12 Ir at 3.04 Å and 4 Sc at 3.18 Å. Ir has 6 Ir at 2.59 Å and 6 Sc at 3.04 Å [icosahedron].", "Formation energy: −0.729 eV per atom, from hcp Sc (space group P6_3/mmc) and fcc Ir (space group Fm-3m).", "Magnetism: no moments. No lower state came from starting with parallel or opposed spins.", "Band gap (vdW-DF-cx): none, so it is a metal. The density of states at the Fermi level, averaged over about 0.1 eV, is 0.62 per eV per atom."]}, "run_times": {"this_calculation": ["VASP, vdW-DF-cx single point, 9 runs: from 25 s (6 atoms, 6×6×6 k-mesh, light settings) to 2.2 min (12 atoms, 108 k-points, spin-polarised, light settings) on 16 vCPUs, summing to 8.2 min.", "The learned potential PET-OMat, finite-difference Hessian to precondition DFT's relaxation (6 atoms): 13 s on 4 vCPUs (AMD EPYC).", "VASP, vdW-DF-cx relaxation (6 atoms, 6×6×6 k-mesh, 3 steps): 62 s on 16 vCPUs (AMD EPYC).", "VASP, vdW-DF-cx single point with band energies (6 atoms, 432 k-points, bands at 51 k-points): 47 s on 16 vCPUs (AMD EPYC).", "Together these used 2.7 vCPU-hours."]}}